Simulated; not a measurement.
{"formula": "Be2SnGeP4", "space_group": "I-4", "property": "point defect", "of": {"defect": "Ge vacancy"}, "method": {"name": "r²SCAN supercell at one k-point, searched from several starting structures in PBEsol, corrected for its size, and set against HSE06's band edges", "program": "VASP 6.6.1, with our DFT code for the band edges and the permittivity, and pydefect 0.10.1 for the correction"}, "notes": ["Charges from +2 to −4 were calculated, in a supercell of 48 atoms whose images lie 9.9 Å apart. There, at one mean-value k-point, away from Γ, VASP relaxed 47 defect structures with PBEsol, and then, with r²SCAN, the best at each charge that the defect held. A relaxation stops, often at its first step in the second functional, once it is predicted to gain under 4 meV more in the first or 8 meV in the second, and that gain is counted. One that runs out of steps may have up to 50 meV left. The size correction (after Kumagai and Oba) uses a static permittivity of 11.3 to 11.4 by axis.", "At a charge of −2 or above, the vacancy's holes can bond the anions around it in many ways. So further starting structures brought those anions together, or moved one towards the empty site. The most promising new structures, if any, were also relaxed in r²SCAN, and count where it finds them clearly lower. A still lower one isn't ruled out.", "The remaining notes are on the crystal's structure and ground state.", "The gap in r²SCAN is typically 20 to 30% too narrow, by our tests."], "caution": "Some of these results are doubtful; see the notes after them.", "values": {"host_band_gap_eV": 1.63, "stable_charges": [1, 0], "further_charges_may_be_stable": true, "transition_levels": [{"charges": "+1/0", "above_valence_band_eV": 0.25, "below_conduction_band_eV": 1.38}], "formation_energy_with_fermi_level_at_valence_band_top_eV": {"+2": 1.69, "+1": 1.59, "0": 1.84, "-3": 7.6}, "formation_energy_with_fermi_level_in_mid_gap_eV": 1.84, "growth_for_these_energies": {"favours_the_defect": "most", "chemical_potentials_from_elements_at_0_K_eV": {"Ge": -0.16}, "in_equilibrium_with": ["the phases into which the crystal would decompose, in its place", "solid BeP₂ from the Materials Project", "solid BeGeP₂ from the Materials Project"]}, "unpaired_electrons": {"+1": 1, "0": 0}, "capture_of_a_carrier": {"charge_before": 1, "captures": "electron", "zero_phonon_line_eV": 1.38, "relaxation_energy_eV": 0.29, "mean_phonon_energy_meV": 29, "huang_rhys_factor": 10.3, "classical_barrier_to_nonradiative_capture_eV": 0.99, "emission_peak_if_radiative_eV": 1.08, "emission_width_at_300_K_eV": 0.3}}, "structure": {"cell": {"a": 5.298, "c": 10.646}, "sites": [["Be", "2a", 0, 0, 0], ["Be", "2c", 0, 0.5, 0.25], ["Sn", "2b", 0, 0, 0.5], ["Ge", "2d", 0, 0.5, 0.75], ["P", "8g", 0.2121, 0.235, 0.1302]], "relaxed_in": "r²SCAN", "starting_structure": "a calculated one from the Open Quantum Materials Database"}, "ground_state": {"method": "r²SCAN", "program": "our DFT code", "energy_above_hull_meV_per_atom": 15, "magnetic_order": "none"}, "notes_on_the_results": {"notes": ["Aligned by the mean electrostatic potential, HSE06's valence-band top lies 0.29 eV below r²SCAN's, and its conduction-band bottom 0.16 eV above r²SCAN's, whose gap is 1.18 eV with the supercell's settings. These values leave out spin–orbit coupling, which narrows the ground state's gap by 0.03 eV. Unless it is said below, a deep level stays put while those edges move, so its depth changes by that edge's shift.", "No negative state was found to be stable in the gap (though the crossing (0/−2) lies only 0.43 eV inside the conduction band).", "At a charge of 0, one P atom nearby moves 2.4 Å, into the empty site, and then has 3 P at 2.25 Å. At a charge of +1, with one unpaired electron and 39% of the atoms' spin on one Sn, one P atom nearby moves 2.3 Å, into the empty site, and then has 3 P at 2.23 to 2.26 Å.", "These energies put the crystal 15 meV per atom above its competing phases of other formulas, which is within the functional's error, so it is taken as level with them, which narrows the chemical potentials' range or fixes them.", "At a charge of +1 the defect can capture an electron from the conduction-band bottom, which frees 1.38 eV. The atoms then move, by 3.5 amu^½ Å in mass-weighted distance, and give 0.29 eV to phonons, so the emission peaks at 1.08 eV. Of that relaxation, 0.03 eV is the correction for the cell's size, mostly for the ions' polarisation beyond it. The motion and its forces are only those within the cell. By the forces that set off that motion, the phonons' mean energy is 29 meV, and so the Huang–Rhys factor is 10. That makes the band 0.22 eV wide at half its height in the cold, and 0.30 eV at 300 K. The two states' parabolas cross 0.99 eV up, which is the classical barrier to capture without light. Any error in HSE06's gap passes into these energies. Stiff modes rule the phonons' mean energy, so the Huang–Rhys factor is a lower bound. In our tests in GaN, this method's emission peaks were 0.15 to 0.9 eV too low.", "With the Fermi level at the conduction-band bottom, Be on Ge's site and a distant vacancy of Be together cost 1.3 eV less, so there this vacancy may turn into such a pair.", "These numbers aren't settled, and are only for information. With the Fermi level at the valence-band top, the formation energy came out at 5.96 eV at a charge of −2 and 9.54 eV at −4.", "At a charge of +2, where it isn't stable, the last carriers may be the band's own, which only so small a cell holds near the defect. The size correction reaches 2.3 eV, so the energy at a charge of −3 is less sure. The level (+1/0) lies inside r²SCAN's own valence band, and would leave the gap if it moved with that edge to HSE06's. At a charge of 0 and +1 it has in effect become P on Ge's site beside a vacancy of P. No barrier to that change was calculated, so a plain vacancy may persist, with other levels. Only the nearest neighbours are listed, so longer bonds may be left out."], "on_the_method": {"known_error": "This sort of defect wasn't checked systematically, but donors' levels deeper than 0.1 eV were 0.4 eV from measured ones on average, and anion vacancies' 0.6 eV; formation energies were 0.5 eV off for Schottky and Frenkel pairs, nearly all in halides, and a like calculation of neutral oxygen vacancies was 0.8 eV off."}}, "run_times": {"this_property": ["Our DFT code, r²SCAN single point (8 atoms, 75 k-points): 8 s on 4 vCPUs (Intel Xeon Platinum 8259CL).", "Our DFT code, HSE06 single point with band energies, 2 runs (8 atoms, 5×5×5 k-mesh): 53 s (bands at 1 k-point) and 65 s (bands at 3 k-points) on 16 vCPUs (Intel Xeon).", "Our DFT code, r²SCAN single point with band energies (8 atoms, 128 k-points, bands at 4 k-points): 6 s on 4 vCPUs (AMD EPYC).", "Our DFT code, r²SCAN DFPT Γ-point phonons, permittivity and Born charges with their ground state (8 atoms, 144 k-points, further k-points of its own for the field's response): 26 s on 16 vCPUs (AMD EPYC).", "pydefect, finite-size charge corrections, 41 runs: 1 to 4 s each on 4 vCPUs, summing to 55 s.", "Its runs, timed or not, include those on the perfect crystal, and any on an element, but not those behind its hull of competing phases."]}}